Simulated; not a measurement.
{"formula": "MgCoNiSn", "space_group": "F-43m", "property": "plasma frequency and Fermi velocity", "method": {"name": "r²SCAN", "program": "The DFT code and BoltzTraP2 26.3.1", "known_error": "In our tests on 28 metals, its plasma frequencies missed the measured ones by 13% in the median and were mostly too high, most of all in the magnets Fe and FeSn, at 1.7 and 2.6 times the measured."}, "notes": ["BoltzTraP2 interpolated the bands from 120 irreducible k-points. The sums over the Fermi surface are at 300 K, without spin–orbit coupling. The plasma frequency is Drude's, unscreened. All electrons are taken to have one mean free path λ, which isn't calculated. Correlations that make electrons heavier are left out.", "These are the figures of the magnetic order that is given, and can change much with that order.", "The remaining notes are on the crystal's structure and ground state.", "r²SCAN puts the magnetic metals Cr, Fe and Co too low in energy beside many of their compounds, so one that has been made can seem unstable, most of all where that element is among its competing phases.", "r²SCAN can give a metal moments that are too large, or that the real one lacks, and can choose the wrong order."], "caution": "The crystal's structure or ground state is in some doubt; see the notes after the results.", "structure": {"cell": {"a": 6.132}, "sites": [["Mg", "4a", 0, 0, 0], ["Co", "4c", 0.25, 0.25, 0.25], ["Ni", "4d", 0.75, 0.75, 0.75], ["Sn", "4b", 0.5, 0.5, 0.5]], "relaxed_in": "r²SCAN", "starting_structure": "a calculated one from the Open Quantum Materials Database"}, "values": {"plasma_frequency_eV": 5.75, "rms_fermi_velocity_1e5_m_per_s": 8.21, "resistivity_times_mean_free_path_1e-16_ohm_m2": 12.8, "spin_polarisation_of_current_percent": 62}, "ground_state": {"method": "r²SCAN", "program": "dft", "energy_above_hull_meV_per_atom": 80, "magnetic_order": "ferromagnetic", "kind_of_order_is_decided_in_this_method": false}, "notes_on_the_results": {"notes": ["The mean plasma frequency is 5.18 eV for the majority spin and 2.50 eV for the minority spin, which add in squares. In these sums the two spins have 0.16 and 0.11 states per eV and atom, with root-mean-square velocities of 9.64 and 5.57 × 10⁵ m/s. With one relaxation time, the current's spin polarisation is 62%, in favour of the majority spin.", "The remaining notes are on the crystal's structure and ground state.", "The magnetic order is undecided, since the lowest states are too close to rank with confidence."]}, "run_times": {"this_property": ["r²SCAN single point with band energies, 2 runs (4 atoms, 16×16×16 k-mesh, spin-polarised): 23 s (bands at 120 k-points) and 24 s (bands at 56 k-points) on 4 vCPUs (AMD EPYC).", "r²SCAN single point with band energies (4 atoms, 16×16×16 k-mesh, bands at 320 k-points, spin-polarised): 11 s on 16 vCPUs (AMD EPYC).", "BoltzTraP2, band interpolation and Boltzmann transport, 2 runs (4 atoms, 6 bands): 13 s (120 irreducible k-points) and 14 s (56 irreducible k-points) on 4 vCPUs (AMD EPYC).", "Together these used 7.9 vCPU-minutes."]}}